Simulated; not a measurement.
{"material": "amorphous SiO₂/largely crystalline HfO₂ with an oxide layer of 50% Lu and 50% Nd", "family": "dipole layers between amorphous silica and largely crystalline hafnia", "design": {"dopant": "Lu", "codopant": "Nd", "share": 50}, "added_cations_1e14_per_cm2": {"Lu": 3.63, "Nd": 3.63}, "method": "Learned potentials made this structure. NEP89 quenched the two films, and PET-MAD relaxed them, and then, with every mass set to 25 u, melted the middle of the stack at 5000 K, held it at 3200 K for 4.5 ps, cooled it to 1400 K in 9 ps and then to 100 K, and relaxed it. r²SCAN in our DFT code at 500 eV (PAW, Γ point, dipole correction) then relaxed it for up to 12 steps, towards 0.12 eV/Å. Atoms tagged 0 stayed where the potentials put them, and those tagged 2 moved as one body. The undoped stacks' and crystalline oxides' values were calculated beforehand in our DFT code, with the same PAW files. A threshold shift is the vacuum step of a blank, which is the same stack with a layer of HfO₂, less this stack's. The learned potential is poor for open 4f shells, so it melted La in place of Nd, and only the DFT relaxation tells the two apart. There Nd is trivalent, with its 4f electrons held in the core, so their levels are left out of the gap.", "check_against_measurements": "This method missed its check: for six elements, differences between mean shifts were 0.32 V off, where 0.25 was allowed and predicting no change gives 0.44. That supports a large change's direction, and not its size. The other quantities are unchecked. No measured shift was compared for Lu. No measured shift was compared for Nd.", "limits": "There is no silicon channel, gate metal or fixed charge, and the layer was put at the interface by hand. The potentials have no explicit long-range electrostatics. PET-MAD's energies favour large dipoles more than r²SCAN's do, so it probably exaggerates differences between layers. The slab's free faces can set its gap. The melt's height is fixed by an assumed volume for each oxide, which the added thickness mostly repeats.", "note": "This is one small glass. Its step scatters from glass to glass by 0.6 to 1.2 V, depending on the layer, so only the mean of many is a prediction. A state's shares are as our DFT code divides it among the atoms, and another division would give other shares.", "caution": "Some of these results are doubtful; see the notes after them.", "zero_of_the_shifts": "The blank only adds HfO₂ to HfO₂, which should shift nothing, yet its vacuum step lies 0.26 ± 0.05 V from that of the stack with no layer, for an unknown cause. So the zero of these shifts is unsure by about that much, and those from the blank were mostly more negative than the measured ones.", "threshold_shift_of_all_cells_V": {"mean": -0.295, "standard_error": 0.064, "cells": 128, "mean_from_the_stack_with_no_layer": -0.03}, "r2SCAN": {"vacuum_step_hafnia_less_silica_eV": -0.861, "slab_gap_eV": 4.395, "highest_filled_state_shares": {"Si": 0.03, "O": 0.94, "Hf": 0.0, "Nd": 0.0, "Lu": 0.02}, "lowest_empty_state_shares": {"Si": 0.0, "O": 0.43, "Hf": 0.57, "Nd": 0.0, "Lu": 0.0}, "threshold_shift_V": -0.535, "largest_force_left_eV_per_angstrom": 0.097, "dopants": {"Lu": {"effective_coordination_number": 5.18, "oxygen_bond_angstrom": 2.212, "share_of_its_oxygens_on_Si": 0.7, "share_of_its_oxygens_on_Hf": 0.25}, "Nd": {"effective_coordination_number": 5.72, "oxygen_bond_angstrom": 2.415, "share_of_its_oxygens_on_Si": 0.43, "share_of_its_oxygens_on_Hf": 0.52}}, "Si_O_Si_bridges": 41, "oxygens_on_one_Si": 14, "O_O_bonds": 0}, "structure_from_the_learned_potentials": {"cell_angstrom": [10.5, 10.5, 29.0], "elements": "Si O O Si O O O O O O O O O O Si O O O O Si O Si O Si O O O Si O O Si O Si Si O O O O O Si O O Si Si Si Si Si O O O O O O Si Si O O O Si Si Si Si O O O O O O Si Si O O O O Hf O O Hf Hf O O Hf O O O O O Hf Hf O O Hf Hf O O Hf O O O O O Hf O O O Hf Hf Hf O O Hf O O O Hf O O O O O O O O Hf O Hf Hf Hf Hf O O O O O O O O Hf Hf Hf Hf O O O O Nd Lu Nd O Nd O O Nd O O Lu Lu O O O Lu O O O", "tags": "10011111001101001000000010101101100110010001010000011001001111001111100122122122222111111222112121112121222112121222112211221121211122121222111111111111111111111111", "positions_angstrom": [[5.898, 5.614, 9.732], [6.033, 1.217, 6.233], [3.886, 8.082, 8.549], [3.747, 6.05, 11.983], [2.073, 0.451, 12.204], [7.841, 9.451, 10.033], [8.038, 1.954, 11.087], [6.574, 4.181, 10.116], [4.447, 2.524, 7.96], [1.002, 2.716, 5.197], [0.242, 2.268, 11.391], [8.428, 4.394, 11.816], [8.086, 0.843, 7.919], [1.465, 7.662, 9.696], [3.244, 1.565, 8.49], [6.092, 9.52, 7.766], [2.242, 5.717, 11.389], [9.304, 9.105, 7.968], [6.905, 5.936, 5.962], [1.547, 9.244, 5.8], [5.449, 5.414, 8.212], [9.769, 4.477, 8.429], [0.288, 3.91, 7.329], [2.596, 6.413, 5.923], [7.834, 1.045, 14.986], [10.462, 9.365, 5.521], [5.864, 0.846, 13.219], [6.982, 0.121, 6.936], [4.31, 5.1, 13.188], [4.623, 5.82, 10.651], [2.14, 1.703, 5.811], [10.463, 6.389, 11.832], [6.729, 8.457, 10.628], [4.805, 9.402, 8.736], [7.857, 9.764, 5.867], [8.94, 3.425, 9.284], [3.98, 7.528, 12.618], [8.753, 5.523, 7.739], [1.642, 5.239, 5.325], [1.859, 1.875, 11.395], [5.622, 3.816, 6.061], [9.032, 7.354, 5.904], [8.516, 5.862, 6.175], [8.025, 4.316, 13.419], [4.952, 2.414, 6.409], [1.822, 0.198, 13.86], [9.152, 8.893, 6.333], [4.192, 6.049, 5.904], [2.104, 0.169, 5.259], [2.278, 7.878, 5.218], [9.487, 4.816, 5.314], [2.65, 1.786, 9.976], [9.868, 0.435, 9.916], [5.515, 5.344, 6.576], [2.284, 7.912, 8.301], [5.308, 9.3, 10.289], [2.138, 6.531, 7.478], [2.01, 1.713, 7.447], [8.775, 10.24, 8.971], [9.476, 1.178, 11.327], [0.913, 6.363, 10.549], [7.952, 3.488, 10.564], [3.814, 0.082, 8.327], [1.738, 9.137, 7.404], [0.264, 5.28, 9.492], [9.465, 3.745, 13.959], [6.784, 6.99, 9.916], [2.382, 3.144, 12.211], [6.486, 1.738, 14.414], [0.465, 4.179, 5.739], [3.65, 2.209, 5.462], [6.718, 8.433, 12.225], [7.306, 10.151, 23.737], [2.058, 3.14, 23.754], [6.893, 8.414, 19.556], [2.058, 10.144, 23.742], [4.501, 6.637, 23.803], [1.769, 8.239, 19.197], [5.93, 3.14, 22.263], [9.745, 3.144, 23.8], [7.305, 3.147, 23.731], [0.685, 10.145, 22.271], [9.747, 6.647, 23.794], [3.88, 6.599, 16.004], [7.567, 6.822, 18.46], [8.276, 9.852, 19.18], [9.096, 8.121, 15.605], [4.767, 2.842, 17.82], [7.08, 4.998, 19.662], [2.058, 6.647, 23.753], [4.501, 3.135, 23.798], [0.687, 3.146, 22.28], [2.27, 5.002, 19.691], [8.876, 4.672, 19.01], [10.07, 4.895, 21.985], [0.484, 8.671, 16.158], [2.094, 8.392, 21.791], [1.202, 10.175, 19.957], [9.041, 1.767, 19.116], [3.51, 3.345, 19.45], [7.342, 8.394, 21.786], [2.24, 5.426, 16.272], [10.068, 8.396, 21.979], [3.354, 10.443, 14.365], [2.097, 4.897, 21.798], [8.6, 8.395, 23.368], [3.35, 1.387, 23.376], [7.156, 1.218, 19.61], [2.346, 8.959, 17.347], [7.344, 4.902, 21.782], [2.302, 1.625, 19.607], [4.501, 10.137, 23.801], [5.909, 6.636, 20.212], [9.747, 10.145, 23.794], [8.597, 1.395, 23.365], [7.341, 1.396, 21.779], [0.935, 1.626, 18.19], [5.718, 4.671, 18.162], [10.069, 1.398, 21.981], [4.814, 1.388, 21.979], [0.026, 8.497, 18.29], [0.932, 9.444, 14.336], [4.819, 4.891, 21.988], [3.35, 8.387, 23.376], [6.355, 3.094, 20.131], [5.152, 6.583, 17.621], [8.597, 4.895, 23.368], [10.079, 0.036, 18.534], [5.931, 10.141, 22.268], [0.992, 3.246, 20.186], [5.959, 10.166, 20.207], [1.297, 4.629, 17.971], [2.094, 1.4, 21.791], [4.817, 8.389, 21.985], [6.438, 6.388, 16.156], [7.307, 6.646, 23.747], [9.416, 0.333, 12.663], [0.688, 6.646, 22.276], [5.936, 6.641, 22.273], [3.353, 4.888, 23.381], [10.2, 3.338, 18.438], [6.247, 1.481, 17.915], [1.008, 6.596, 20.143], [3.204, 6.534, 18.705], [5.458, 8.516, 18.096], [4.44, 10.04, 16.566], [5.513, 6.663, 14.311], [8.689, 6.004, 16.473], [6.843, 3.242, 13.812], [8.13, 9.35, 13.964], [1.313, 1.617, 14.464], [1.78, 4.658, 14.521], [3.558, 3.028, 14.229], [3.635, 1.114, 18.207], [3.557, 3.778, 16.489], [9.808, 1.907, 15.243], [0.627, 4.504, 12.738], [7.589, 5.755, 13.96], [5.306, 1.937, 15.552], [10.05, 0.053, 16.563], [4.755, 9.548, 12.9], [9.567, 3.455, 16.597], [5.684, 8.827, 14.666], [0.702, 6.682, 16.208]]}, "structure_after_r2SCAN": {"cell_angstrom": [10.5, 10.5, 29.0], "elements": "Si O O Si O O O O O O O O O O Si O O O O Si O Si O Si O O O Si O O Si O Si Si O O O O O Si O O Si Si Si Si Si O O O O O O Si Si O O O Si Si Si Si O O O O O O Si Si O O O O Hf O O Hf Hf O O Hf O O O O O Hf Hf O O Hf Hf O O Hf O O O O O Hf O O O Hf Hf Hf O O Hf O O O Hf O O O O O O O O Hf O Hf Hf Hf Hf O O O O O O O O Hf Hf Hf Hf O O O O Nd Lu Nd O Nd O O Nd O O Lu Lu O O O Lu O O O", "tags": "10011111001101001000000010101101100110010001010000011001001111001111100122122122222111111222112121112121222112121222112211221121211122121222111111111111111111111111", "positions_angstrom": [[5.892, 5.598, 9.73], [6.033, 1.217, 6.233], [3.886, 8.082, 8.549], [3.743, 6.13, 11.953], [2.105, 0.521, 12.124], [7.854, 9.428, 10.042], [8.059, 2.014, 11.112], [6.502, 4.12, 10.06], [4.447, 2.524, 7.96], [1.002, 2.716, 5.197], [0.267, 2.331, 11.327], [8.325, 4.547, 11.694], [8.086, 0.843, 7.919], [1.431, 7.704, 9.672], [3.244, 1.565, 8.49], [6.092, 9.52, 7.766], [2.241, 5.803, 11.354], [9.304, 9.105, 7.968], [6.905, 5.936, 5.962], [1.547, 9.244, 5.8], [5.449, 5.414, 8.212], [9.769, 4.477, 8.429], [0.288, 3.91, 7.329], [2.596, 6.413, 5.923], [7.818, 1.178, 14.924], [10.462, 9.365, 5.521], [6.004, 0.874, 13.053], [6.982, 0.121, 6.936], [4.324, 5.2, 13.165], [4.619, 5.847, 10.633], [2.14, 1.703, 5.811], [10.441, 6.443, 11.796], [6.749, 8.422, 10.633], [4.805, 9.402, 8.736], [7.857, 9.764, 5.867], [8.916, 3.426, 9.254], [3.982, 7.625, 12.536], [8.753, 5.523, 7.739], [1.642, 5.239, 5.325], [1.881, 1.952, 11.351], [5.622, 3.816, 6.061], [9.032, 7.354, 5.904], [8.516, 5.862, 6.175], [8.032, 4.374, 13.305], [4.952, 2.414, 6.409], [1.897, 0.338, 13.782], [9.152, 8.893, 6.333], [4.192, 6.049, 5.904], [2.104, 0.169, 5.259], [2.278, 7.878, 5.218], [9.487, 4.816, 5.314], [2.669, 1.834, 9.95], [9.848, 0.449, 9.937], [5.515, 5.344, 6.576], [2.284, 7.912, 8.301], [5.332, 9.285, 10.285], [2.138, 6.531, 7.478], [2.01, 1.713, 7.447], [8.773, 10.24, 8.98], [9.497, 1.245, 11.333], [0.892, 6.408, 10.524], [7.915, 3.515, 10.524], [3.814, 0.082, 8.327], [1.738, 9.137, 7.404], [0.266, 5.277, 9.495], [9.463, 3.72, 13.728], [6.806, 6.957, 9.918], [2.429, 3.225, 12.13], [6.492, 1.833, 14.263], [0.465, 4.179, 5.739], [3.65, 2.209, 5.462], [6.745, 8.394, 12.235], [7.41, 10.416, 23.527], [2.162, 3.405, 23.544], [6.999, 8.673, 19.346], [2.162, 10.409, 23.532], [4.606, 6.902, 23.594], [1.878, 8.487, 19.031], [6.035, 3.405, 22.053], [9.85, 3.409, 23.59], [7.41, 3.412, 23.521], [0.79, 10.41, 22.061], [9.851, 6.912, 23.584], [3.956, 6.762, 15.826], [7.745, 7.087, 18.327], [8.369, 10.109, 18.97], [9.14, 8.3, 15.433], [4.868, 3.096, 17.69], [7.19, 5.27, 19.451], [2.162, 6.912, 23.543], [4.606, 3.4, 23.588], [0.792, 3.411, 22.07], [2.34, 5.244, 19.497], [8.95, 4.901, 18.717], [10.175, 5.16, 21.775], [0.514, 8.82, 16.014], [2.198, 8.657, 21.581], [1.3, 10.441, 19.774], [9.162, 2.003, 18.938], [3.599, 3.603, 19.272], [7.447, 8.659, 21.576], [2.299, 5.62, 16.093], [10.173, 8.661, 21.769], [3.446, 10.682, 14.26], [2.201, 5.162, 21.588], [8.705, 8.66, 23.158], [3.454, 1.652, 23.166], [7.268, 1.475, 19.405], [2.456, 9.175, 17.169], [7.448, 5.167, 21.572], [2.382, 1.875, 19.403], [4.605, 10.402, 23.591], [5.99, 6.895, 19.993], [9.851, 10.41, 23.584], [8.701, 1.66, 23.155], [7.445, 1.66, 21.569], [1.041, 1.855, 17.964], [5.839, 4.94, 17.947], [10.174, 1.663, 21.771], [4.918, 1.653, 21.769], [0.136, 8.73, 18.134], [1.088, 9.536, 14.23], [4.924, 5.156, 21.778], [3.454, 8.652, 23.166], [6.441, 3.357, 19.917], [5.2, 6.837, 17.453], [8.702, 5.16, 23.158], [10.183, 0.268, 18.354], [6.036, 10.406, 22.058], [1.07, 3.497, 19.976], [6.06, 10.435, 20.002], [1.391, 4.839, 17.777], [2.198, 1.664, 21.581], [4.922, 8.654, 21.776], [6.535, 6.759, 16.03], [7.412, 6.911, 23.537], [9.464, 0.453, 12.705], [0.792, 6.91, 22.066], [6.041, 6.906, 22.063], [3.457, 5.153, 23.171], [10.286, 3.561, 18.198], [6.365, 1.761, 17.716], [1.097, 6.847, 19.947], [3.284, 6.769, 18.527], [5.554, 8.768, 17.901], [4.484, 10.267, 16.437], [5.592, 6.82, 14.188], [8.734, 6.19, 16.32], [6.817, 3.329, 13.654], [8.033, 9.536, 13.923], [1.373, 1.76, 14.354], [1.777, 4.754, 14.418], [3.547, 3.159, 14.166], [3.751, 1.355, 18.051], [3.648, 3.997, 16.343], [9.832, 2.01, 15.078], [0.657, 4.549, 12.646], [7.678, 5.772, 13.99], [5.282, 2.025, 15.359], [10.122, 0.222, 16.39], [4.744, 9.669, 12.804], [9.644, 3.653, 16.366], [5.681, 9.016, 14.579], [0.726, 6.837, 16.066]]}, "notes_on_the_results": {"known_limit": "Where our DFT code holds a lanthanide's 4f shell in the core, it uses pslibrary's PAW files with an added f projector. That projector was set by agreement with VASP, so a repeat in VASP isn't wholly independent. "}, "run_times": ["melt and quench of 2 cells with the learned potential PET-MAD, 64 runs (164 atoms): 2,451 to 6,297 s each on 4 vCPUs (AMD EPYC, Intel Xeon).", "r²SCAN relaxation in our DFT code, 128 runs (164 atoms): 128 to 1,250 s each on 16 vCPUs (AMD EPYC, Intel Xeon).", "HSE06 single point in our DFT code, 4 runs (164 atoms): 422 to 1,020 s each on 16 vCPUs (AMD EPYC, Intel Xeon)."]}